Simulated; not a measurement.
{"formula": "Bi2Si3O9", "space_group": "P6_3/m", "property": "relaxed structure and formation energy", "method": {"name": "r²SCAN", "program": "dft", "known_error": "On oxides and halides in our tests, it missed measured formation enthalpies by 0.07 eV per atom and volumes by 1% on average. Its competing phases and elements may have used one too. Put on one zero, their energies agreed within 0.13 meV per atom in nine of ten, but about one magnetic run in fifty ended in another state."}, "notes": ["A learned potential took the relaxation's first steps, and DFT finished it. No distortion of lower symmetry was looked for, except any that an order of spins or orbitals brings, so the crystal may be unstable against one.", "The values with spin–orbit coupling rest on a further run, with no atom moved. All the others leave it out. In our tests on four compounds of Pb, formation energies lay 0.12 eV per atom below measured enthalpies on average without the coupling, and 0.03 below with it.", "The hull is built from a list of measured and predicted phases of these elements, in the same method. Most of those were relaxed by a learned potential and then loosely by DFT, which in a few left the potential's cell as it was.", "Without spin–orbit coupling, which lowers free atoms of Tl, Pb, Bi and Po, the cohesive energy is too high.", "A label such as O1 counts that element's sites, in the structure's order.", "The formation energy is relative to rhombohedral Bi, diamond Si and O₂ molecules.", "Our list of phases has no other structure of this formula, so none was compared.", "With spin–orbit coupling a gap in r²SCAN is usually too narrow, so it needn't be nearer the real one than the gap without."], "structure": {"cell": {"a": 6.844, "c": 9.51}, "sites": [["Bi", "4f", "1/3", "2/3", 0.0252], ["Si", "6h", 0.2793, 0.0653, 0.25], ["O", "6h", 0.0565, 0.8102, 0.25], ["O", "12i", 0.0787, 0.6632, 0.6086]], "relaxed_in": "r²SCAN", "before_relaxation": {"source": "a calculated one from the Materials Project", "space_group": "P6_3/m", "cell": {"a": 6.806, "c": 9.523}, "sites": [["Bi", "4f", "1/3", "2/3", 0.0282], ["Si", "6h", 0.2804, 0.0641, 0.25], ["O", "6h", 0.0553, 0.808, 0.25], ["O", "12i", 0.0753, 0.6595, 0.6085]]}}, "values": {"formation_energy_eV_per_atom": -2.447, "energy_above_hull_meV_per_atom": 3, "cohesive_energy_eV_per_atom": 5.6, "band_gap_eV": 4.3, "gap_is_direct": true, "least_direct_gap_eV": 4.3, "density_g_per_cm3": 5.56, "volume_Å3_per_atom": 13.78, "magnetic_order": "none", "formation_energy_with_spin_orbit_eV_per_atom": -2.375, "band_gap_with_spin_orbit_eV": 3.99, "least_direct_gap_with_spin_orbit_eV": 3.99, "dimensions_of_bonding": 3, "is_polar": false, "nearest_neighbours_Å": {"Si–O": 1.61, "Bi–O": 2.15}, "neighbours": {"Bi": "6 O (3 at 2.15 and 3 at 2.70 Å) [BiO₃ trigonal pyramid]", "Si": "4 O (2 at 1.61, 1 at 1.63 and 1 at 1.65 Å) [SiO₄ tetrahedron, angles 105 to 113°]", "O1": "2 Si at 1.63 and 1.65 Å (132° apart)", "O2": "1 Si at 1.61 Å and 2 Bi at 2.15 and 2.70 Å"}, "shortest_distances_of_other_pairs_Å": {"Si–Si": 3.0, "Bi–Si": 3.52, "Bi–Bi": 3.98}, "lowest_mixture_of_other_formulas": [{"formula": "Bi4Si3O12", "space_group": "I-43d", "share_of_atoms": 0.679, "formation_energy_eV_per_atom": -2.179, "structure_is_from": "the Materials Project"}, {"formula": "SiO2", "space_group": "P3_221", "share_of_atoms": 0.321, "formation_energy_eV_per_atom": -3.021, "structure_is_from": "the Materials Project"}], "energy_above_that_mixture_meV_per_atom": 3}, "notes_on_the_results": {"notes": ["Through its 6 O, Bi shares edges with 3 Bi, and corners with 6 Si. Through its 4 O, Si shares corners with 4 Bi and 2 Si (Si–O–Si 132°).", "The strongest bonds, judged by their lengths, form layers, but the longer bonds between those, of which the shortest is Bi–O at 2.70 Å, add up to enough for the network to count as three-dimensional. They wouldn't if all were about 0.1 Å longer, so calling it three-dimensional says little about how firmly the layers hold.", "The relaxed crystal is itself among the listed phases, one from the Materials Project, and the Materials Project or the COD lists a sample in its space group.", "No moments survive from a start with parallel spins.", "The band gap is direct, at Γ.", "Without spin–orbit coupling, a wide gap in r²SCAN of an oxide of Bi is typically within about 10% of the measured edge of absorption."]}, "run_times": {"relaxation_and_ground_state": ["r²SCAN single point, 2 runs (28 atoms): 10 s (18 k-points) and 13 s (48 k-points, spin-polarised) on 4 vCPUs (AMD EPYC).", "r²SCAN relaxation, 2 runs (28 atoms): 8 s (144 k-points, 2 steps) and 11 s (48 k-points, 8 steps) on 16 vCPUs (AMD EPYC).", "r²SCAN single point with band energies (28 atoms, 48 k-points, bands at 38 k-points): 6 s on 16 vCPUs (AMD EPYC).", "r²SCAN single point with band energies (28 atoms, 48 k-points, bands at 3 k-points): 11 s on 4 vCPUs (AMD EPYC).", "r²SCAN+SOC single point with band energies, 2 runs (28 atoms, 18 k-points): 10 s (with a search for the band edges over many further k-points) and 11 s (bands at 7 k-points) on 16 vCPUs (AMD EPYC).", "Together these used 15 vCPU-minutes."]}}